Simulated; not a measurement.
{"what": "The passage of one Br atom through graphene with a Stone–Wales defect.", "series": ["Non-metal atoms through graphene with a Stone–Wales defect (the atom changes)", "Br atoms through openings in graphene (the opening changes)", "Br atoms through sheets with a Stone–Wales defect (the sheet changes)"], "method": "Plane-wave PAW DFT in VASP 6.6.1, with Gaussian smearing of 0.05 eV, and a correction of the energy for the cell's dipole. Structures, and every value that names no other method, are from r²SCAN+rVV10 on a shifted 2×2 k-mesh, at its own lattice constant. Structures, paths and vibrations are on quicker settings (450 eV, coarser grids and softer datasets), and the values under energies are single points at 500 eV. At each minimum and top the next lower total moment was tried too. So was the next higher, if the free guest and the empty sheet have that much, if moments were opposed, or if the gap for turning a spin was under 1.2 eV. Where a low-lying state had two or more unpaired electrons on separate atoms, one start with those opposed was tried as well. The values of HSE06+D3(BJ), rev-vdW-DF2, RPBE+D3(0) are single points at those structures, from r²SCAN+rVV10's lowest spin state and any of another total within 0.4 eV, and not their own minima or saddles. D3 is added by the library dftd3, with no three-body term. Each value under energies includes the change that r²SCAN+rVV10 gave on a shifted 4×4 k-mesh. The periodic cell is neutral, with one guest, and the sheet free-standing, with no substrate or field. Spin is collinear, with no spin–orbit coupling. Energies are static, with no zero-point or thermal terms, except where they say so.", "search": "The learned potential PET-MAD-S 1.6 proposed the structures: it dropped the atom on up to ten spots of each face (or of one, where they're alike) and put it at 16 random places in the sheet, all within 2.5 Å of the defect's middle, and relaxed 14 ways through, of which 1 had its minima relaxed in DFT. The minima and tops given here were then relaxed in r²SCAN+rVV10, with every atom free and the cell fixed, by our own optimiser. A hop's images were roughly relaxed across it, each with a spring to its proposed place, and its saddle was then converged with no spring. A saddle's order was tested only in the guest's own vibrations. The atom was also dropped into the widest channel in r²SCAN+rVV10 itself, and straight over the potential's best landing if that lay within the sheet and no other drop had reached it. The path is the lowest over all those hops, which may be joined through copies by symmetry. Hops that looked far lower than the highest weren't climbed. No path was tried on which the atom stays behind in place of one of the sheet's, or carries one away, so a lower route may exist.", "lab_check": "This kind missed its only measured barrier: r²SCAN+rVV10 gives 4.2 eV for H through flat graphene, four times the 1.0 eV that one lab infers for it (Sun et al., arXiv:1912.09220), perhaps of another process. H's binding to graphene is within 3% of a value inferred from its lifetime on graphite, and Si's bond in graphene's vacancy within 4% of its imaged length. Six of seven observed sites or moments are right. The exception is H on h-BN, which is seen on B in a thin film, and here rests unbonded. Nothing is checked for the chalcogenides, or for a barrier at a defect.", "known_errors": "The search can miss a lower path or minimum. Two random cases that were searched again, harder and from another seed, gave the same within 1 meV, which is too few to say how often. The cell's size is still untested for atoms. The other functionals are at the main one's lattice constant, so part of their spread is strain. In graphene and h-BN, RPBE gains about 0.8 eV for each Å by which the sheet's bonds lengthen in all, which can be most of a low barrier, and rev-vdW-DF2 a third of that. ", "definitions": "A minimum counts if the guest has pulled none of the sheet's atoms from its place and lies within 3.3 Å of the defect's axis, or else only where no other was found. A landing is the lowest such one that an atom dropped from that side relaxed into, which can lie within the sheet, or any lower one on the paths at over 0.5 Å from the middle on that side, if the way from there has the same top. A barrier is the path's top over that landing, so it leaves out the energy to get away again afterwards. The binding energy is the free atom's and the empty sheet's, less that of the deepest minimum that counts, which needn't lie on the path. A height is over the sheet's middle plane, as that lies about the atom. ", "empty_sheet": {"cell": "C72", "lattice_constant_A": 2.456, "faces_are_alike": true, "widest_straight_channel_radius_to_the_nuclei_A": 1.5, "buckling_A": 1.26, "cell_moment_muB": 0, "about": "It was relaxed from the lowest form that an earlier search, in our DFT code, had found from starts near the plain cut. One whose atoms have hopped to other sites could be lower.", "largest_move_as_the_opening_relaxed_A": 0.67}, "free_atom_moment_muB": {"r²SCAN+rVV10": 1.0, "HSE06+D3(BJ)": 1.0, "rev-vdW-DF2": 1.0, "RPBE+D3(0)": 1.0}, "outcome": "In r²SCAN+rVV10 the top lies 6.5 eV over the free atom, so a landed atom leaves the sheet more easily than it passes, unless leaving has as high a barrier, which wasn't calculated.", "energies": {"barrier_from_above_eV": {"r²SCAN+rVV10": 7.45, "HSE06+D3(BJ)": 7.5, "rev-vdW-DF2": 7.32, "RPBE+D3(0)": 7.56}, "binding_energy_eV": {"r²SCAN+rVV10": 0.92, "HSE06+D3(BJ)": 0.73, "rev-vdW-DF2": 1.08, "RPBE+D3(0)": 0.93}, "top_over_the_free_atom_eV": {"r²SCAN+rVV10": 6.54, "HSE06+D3(BJ)": 6.76, "rev-vdW-DF2": 6.24, "RPBE+D3(0)": 6.62}, "deepest_minimum_over_half_a_molecule_of_Br₂_eV": {"r²SCAN+rVV10": 0.24, "HSE06+D3(BJ)": 0.42, "rev-vdW-DF2": 0.15, "RPBE+D3(0)": 0.18}, "top_over_half_a_molecule_of_Br₂_eV": {"r²SCAN+rVV10": 7.69, "HSE06+D3(BJ)": 7.92, "rev-vdW-DF2": 7.48, "RPBE+D3(0)": 7.74}, "deepest_minimum_over_an_adatom_on_the_perfect_sheet_eV": {"r²SCAN+rVV10": -0.18, "HSE06+D3(BJ)": -0.15, "rev-vdW-DF2": -0.22, "RPBE+D3(0)": -0.13}, "top_over_an_adatom_on_the_perfect_sheet_eV": {"r²SCAN+rVV10": 7.28, "HSE06+D3(BJ)": 7.35, "rev-vdW-DF2": 7.1, "RPBE+D3(0)": 7.42}}, "the_guest's_vibrations_per_cm": {"about": "Harmonic, and negative where imaginary. The sheet is held still, so the top's lowest, which is taken as the one along the path, can be real. Those under about 100, or 200 for H, are within the noise.", "at_the_landing_from_above": [59, 62, 121], "at_the_top": [22, 324, 340]}, "what_zero_point_energy_would_add_to_the_barrier_eV": 0.03, "rates": {"about": "Passages a second of an atom at the upper landing, by harmonic transition-state theory with no tunnelling: the prefactor times exp(−barrier/kT). The prefactor has only the guest's own vibrations and zero-point energy, with the sheet held still and soft or imaginary modes taken as at least 50 cm⁻¹, so it's rough, by a factor of ten or more. It leaves out getting away on the far side, and the atom's leaving, pairing or etching the sheet by easier ways.", "at_25_C": {"log10_of_the_prefactor_per_s": 11.0, "log10_of_the_rate_per_s": {"r²SCAN+rVV10": -114.9, "HSE06+D3(BJ)": -115.8, "rev-vdW-DF2": -112.7, "RPBE+D3(0)": -116.8}, "spread_in_decades": 4.1}, "at_400_C": {"log10_of_the_prefactor_per_s": 11.1, "log10_of_the_rate_per_s": {"r²SCAN+rVV10": -44.7, "HSE06+D3(BJ)": -45.1, "rev-vdW-DF2": -43.7, "RPBE+D3(0)": -45.5}, "spread_in_decades": 1.8}}, "landing_from_above": {"height_A": 2.69, "nearest_neighbours_A": {"C": [2.24]}, "moment_in_the_guest's_paw_sphere_muB": 0.0, "guest_bader_charge_e": -0.33, "largest_move_of_a_sheet_atom_A": 0.53, "cell_moment_muB": 0}, "top_of_the_path": {"nearest_neighbours_A": {"C": [1.83, 1.83]}, "moment_in_the_guest's_paw_sphere_muB": 0.0, "guest_bader_charge_e": 0.43, "largest_move_of_a_sheet_atom_A": 2.87, "sheet_bonds_opened": ["C–C from 1.47 to 3.68 Å", "C–C from 1.47 to 3.68 Å"], "cell_moment_muB": {"r²SCAN+rVV10": 1.0, "HSE06+D3(BJ)": 1.0, "rev-vdW-DF2": 1.0, "RPBE+D3(0)": 1.0}, "energy_of_deforming_the_sheet_alone_eV": 8.71}, "path": {"about": "From above to below, in r²SCAN+rVV10 on the quicker settings and the coarser mesh. Energies count from the landing from above, and the images' include the smearing's entropy. Images are only roughly relaxed, on springs, and can lie a few per cent over a saddle. Of two humps in a hop that mirror each other only one was climbed.", "steps": [{"minimum_eV": 0.0, "height_A": 2.69, "nearest_neighbours_A": {"C": [2.24]}}, {"hop": "not climbed, as it looked far lower than the highest"}, {"minimum_eV": 5.64, "height_A": 1.58, "nearest_neighbours_A": {"C": [1.91, 1.92]}}, {"hop": "climbed", "top_eV": 7.41, "images_height_A": [1.58, 1.19, 0.69, 0.16, -0.28, -0.81, -1.25, -1.43], "images_eV": [5.64, 5.89, 6.64, 7.3, 7.41, 7.29, 7.06, 6.99], "images_cell_moment_muB": [1.0, 1.0, 1.0, 1.0, 1.0, 1.0, 1.0, 1.0]}, {"minimum_eV": 6.99, "height_A": -1.43, "nearest_neighbours_A": {"C": [1.92, 1.93]}}, {"hop": "it gave no reliable top, but its images lie well under the highest hop's", "highest_image_eV": 6.99}, {"minimum_eV": 4.01, "height_A": -2.98, "nearest_neighbours_A": {"C": [1.84]}}, {"hop": "not climbed, as it looked far lower than the highest"}, {"minimum_eV": 0.0, "height_A": -2.69, "nearest_neighbours_A": {"C": [2.24]}}], "crosses_this_far_from_the_axis_A": 0.4}, "structures": {"about": "Cartesian positions in Å, from r²SCAN+rVV10, of the guest and then of 24 of the sheet's atoms about its way.", "cell": [[14.737, 0.0, 0.0], [-7.368, 12.762, 0.0], [0.0, 0.0, 14.0]], "empty": ["C -0.31 -0.54 -0.23", "C 0.31 0.54 0.23", "C -1.69 2.41 0.22", "C -0.36 1.84 0.39", "C -1.77 3.87 0.26", "C 1.77 -3.87 -0.26", "C 0.36 -1.84 -0.39", "C 1.69 -2.41 -0.22", "C 1.77 0.61 0.39", "C 2.93 -0.25 0.22", "C 0.72 2.67 0.63", "C 1.95 1.96 0.63", "C 0.66 4.05 0.57", "C 2.92 -1.69 0.00", "C 4.24 0.40 0.26", "C 3.17 2.60 0.57", "C -4.24 -0.40 -0.26", "C -3.17 -2.60 -0.57", "C -2.93 0.25 -0.22", "C -1.77 -0.61 -0.39", "C -2.92 1.69 0.00", "C -0.66 -4.05 -0.57", "C -1.95 -1.96 -0.63", "C -0.72 -2.67 -0.63"], "landing_from_above": ["Br 0.01 0.02 2.93", "C -0.32 -0.55 0.01", "C 0.27 0.47 0.75", "C -1.69 2.41 0.39", "C -0.38 1.83 0.60", "C -1.77 3.87 0.30", "C 1.77 -3.86 -0.16", "C 0.36 -1.81 -0.24", "C 1.68 -2.41 -0.05", "C 1.78 0.59 0.60", "C 2.93 -0.26 0.39", "C 0.72 2.67 0.57", "C 1.95 1.96 0.57", "C 0.66 4.03 0.37", "C 2.92 -1.70 0.18", "C 4.24 0.40 0.31", "C 3.16 2.59 0.37", "C -4.23 -0.40 -0.16", "C -3.15 -2.57 -0.59", "C -2.93 0.25 -0.05", "C -1.75 -0.59 -0.24", "C -2.93 1.68 0.18", "C -0.65 -4.01 -0.59", "C -1.93 -1.93 -0.59", "C -0.71 -2.64 -0.59"], "top_of_the_path": ["Br -0.53 0.31 -0.95", "C 0.97 -1.30 -2.23", "C 1.61 -0.19 -2.23", "C -1.89 2.55 -0.05", "C -0.64 2.02 -0.33", "C -1.88 3.96 0.14", "C 1.81 -3.90 -0.08", "C 0.59 -2.08 -1.11", "C 1.82 -2.54 -0.48", "C 2.09 0.53 -1.12", "C 3.11 -0.30 -0.48", "C 0.63 2.59 -0.37", "C 1.89 1.88 -0.59", "C 0.60 3.97 -0.02", "C 3.03 -1.75 -0.36", "C 4.28 0.39 -0.08", "C 3.06 2.53 -0.14", "C -4.37 -0.35 0.14", "C -3.14 -2.51 -0.01", "C -3.16 0.36 -0.05", "C -2.07 -0.46 -0.33", "C -3.11 1.79 0.02", "C -0.66 -3.92 -0.14", "C -1.93 -1.84 -0.36", "C -0.68 -2.57 -0.59"]}, "run_times": ["r²SCAN+rVV10 relaxations of the perfect sheet's unit in VASP, at eight lattice constants (2 atoms): 292 s on 8 vCPUs (AMD EPYC).", "r²SCAN+rVV10 relaxation in VASP, with any trials of other spin states, 10 runs (72 to 73 atoms): 642 to 12,169 s each on 16 vCPUs (AMD EPYC).", "a search for resting places and paths, by the learned potential PET-MAD-S 1.6 (73 atoms): 1,295 s on 8 vCPUs (AMD EPYC).", "r²SCAN+rVV10 relaxation of one image across its path, in VASP, 50 runs (73 atoms): 472 to 11,505 s each on 16 vCPUs (AMD EPYC, Intel Xeon).", "r²SCAN+rVV10 search for a saddle in VASP, with the guest's vibrations and any trials of other spin states there, 2 runs (73 atoms): 4,267 to 13,159 s each on 16 vCPUs (AMD EPYC).", "r²SCAN+rVV10 search for a saddle in VASP, which didn't settle, 2 runs (73 atoms): 3,920 to 4,252 s each on 16 vCPUs (Intel Xeon).", "single points in VASP, with any trials of other spin states, by r²SCAN+rVV10, rev-vdW-DF2, RPBE+D3(0), 3 runs (72 to 73 atoms): 1,383 to 7,500 s each on 16 vCPUs (AMD EPYC).", "single points in VASP, with any trials of other spin states, by r²SCAN+rVV10, HSE06+D3(BJ), 3 runs (72 to 73 atoms): 1,512 to 6,294 s each on 32 vCPUs (AMD EPYC, Intel Xeon).", "single points in VASP, with any trials of other spin states, by r²SCAN+rVV10 (72 atoms): 4,989 s on 16 vCPUs (AMD EPYC).", "the guest's vibrations by finite differences, in r²SCAN+rVV10, in VASP (73 atoms): 1,009 s on 16 vCPUs (AMD EPYC).", "single points in VASP, with any trials of other spin states, by r²SCAN+rVV10, rev-vdW-DF2, RPBE+D3(0), 2 runs (1 to 2 atoms): 169 to 364 s each on 8 vCPUs (AMD EPYC).", "single points in VASP, with any trials of other spin states, by r²SCAN+rVV10, HSE06+D3(BJ), 2 runs (1 to 2 atoms): 125 to 276 s each on 8 vCPUs (AMD EPYC).", "single points in VASP, with any trials of other spin states, by r²SCAN+rVV10 (1 atoms): 458 s on 8 vCPUs (AMD EPYC).", "r²SCAN+rVV10 relaxation in VASP, with any trials of other spin states (2 atoms): 178 s on 8 vCPUs (AMD EPYC)."]}